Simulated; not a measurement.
{"formula": "C12H12O7", "space_group": "P-1", "property": "relaxed structure and formation energy", "method": {"name": "r²SCAN+rVV10", "program": "dft", "known_error": "On molecular and organic crystals with hydrogen in our tests, none with a Hubbard U, it put 14 formation energies 0.1 eV per atom below their measured enthalpies, and made volumes 5% too small, on average. Its competing phases and elements may have used any of our builds. Put on one zero, their energies agreed within 0.13 meV per atom in nine of ten, but about one magnetic run in fifty ended in another state."}, "notes": ["The hull is built from a list of measured and predicted phases of these elements, in the same method. Most of those were relaxed by a learned potential and then loosely by DFT, which in a few left the potential's cell as it was.", "The formation energy leaves out zero-point energy, which matters with so much hydrogen.", "The cohesive energy is relative to free atoms, and not to free molecules.", "An organic compound can lie far above the hull and still keep, since its bonds change only over high barriers.", "The groups are judged by their atoms' distances, and leave out bonds to metals.", "A label such as C1 counts that element's sites, in the structure's order.", "The formation energy is relative to graphite, H₂ molecules and O₂ molecules.", "Our list of phases has no other structure of this formula, so none was compared.", "In a crystal of molecules, the gap in r²SCAN+rVV10 was typically 35 to 45% narrower than by G₀W₀ in our tests."], "values": {"formation_energy_eV_per_atom": -0.474, "energy_above_hull_meV_per_atom": 213, "cohesive_energy_eV_per_atom": 5.01, "band_gap_eV": 3.33, "gap_is_direct": true, "least_direct_gap_eV": 3.33, "density_g_per_cm3": 1.64, "volume_Å3_per_atom": 8.75, "magnetic_order": "none", "covalent_groups_of_non_metals_per_formula_unit": {"C12H12O7": 1}, "dimensions_of_bonding": 0, "is_polar": false, "nearest_neighbours_Å": {"H–O": 1.01, "C–H": 1.08, "C–O": 1.22, "C–C": 1.38}, "neighbours": {"C1 and C4": "2 H at 1.09 to 1.10 Å (108° apart), 1 O at 1.41 Å and 1 C at 1.50 Å (O–C–C 106 to 109°)", "C2": "3 C (1 at 1.40, 1 at 1.42 and 1 at 1.49 Å)", "C3, C8 and C12": "1 O at 1.23 to 1.36 Å and 2 C at 1.39 to 1.50 Å", "C5, C9 and C10": "1 H at 1.08 Å and 2 C at 1.38 to 1.40 Å (C–C–C 119 to 123°)", "C6 and C7": "2 O at 1.22 to 1.31 Å (125° apart) and 1 C at 1.50 Å", "C11": "3 H at 1.09 Å and 1 C at 1.50 Å", "H1, H2, H3, H4, H5, H7, H8, H9, H11 and H12": "1 C at 1.08 to 1.10 Å", "H6 and H10": "1 O at 1.01 to 1.02 Å, facing 1 O at 1.56 to 1.58 Å (O–H···O 174 to 176°)", "O1 and O4": "2 C at 1.35 to 1.41 Å (117 to 119° apart)", "O2 and O5": "1 H at 1.01 to 1.02 Å and 1 C at 1.31 Å", "O3, O6 and O7": "1 C at 1.22 to 1.23 Å"}, "lowest_mixture_of_other_formulas": [{"formula": "H2O", "space_group": "R-3", "share_of_atoms": 0.581, "formation_energy_eV_per_atom": -1.067, "structure_is_from": "the Materials Project"}, {"formula": "C", "share_of_atoms": 0.371}, {"formula": "CO2", "space_group": "Pa-3", "share_of_atoms": 0.048, "formation_energy_eV_per_atom": -1.384, "structure_is_from": "the Materials Project"}], "energy_above_that_mixture_meV_per_atom": 213}, "structure": {"cell": {"a": 4.989, "b": 7.662, "c": 14.872, "alpha": 88.29, "beta": 84.86, "gamma": 73.35}, "sites": [["C", "2i", 0.0206, 0.4157, 0.1577], ["C", "2i", 0.0295, 0.961, 0.2424], ["C", "2i", 0.0692, 0.8486, 0.7732], ["C", "2i", 0.1241, 0.2071, 0.4327], ["C", "2i", 0.1355, 0.1161, 0.6969], ["C", "2i", 0.1459, 0.6532, 0.5377], ["C", "2i", 0.2332, 0.4534, 0.0873], ["C", "2i", 0.292, 0.8365, 0.1994], ["C", "2i", 0.3182, 0.7439, 0.7292], ["C", "2i", 0.3865, 0.0151, 0.6535], ["C", "2i", 0.454, 0.8984, 0.1214], ["C", "2i", 0.4763, 0.8277, 0.6701], ["H", "2i", 0.0352, 0.4831, 0.2205], ["H", "2i", 0.0609, 0.2613, 0.6842], ["H", "2i", 0.0702, 0.0923, 0.4044], ["H", "2i", 0.1917, 0.5274, 0.8631], ["H", "2i", 0.2379, 0.1571, 0.4923], ["H", "2i", 0.3049, 0.6335, 0.006], ["H", "2i", 0.3182, 0.9569, 0.0679], ["H", "2i", 0.3952, 0.5982, 0.7395], ["H", "2i", 0.3739, 0.2162, 0.9042], ["H", "2i", 0.4808, 0.6273, 0.458], ["H", "2i", 0.4641, -0.0076, 0.8583], ["H", "2i", 0.5118, 0.0819, 0.6099], ["O", "2i", 0.0921, 0.2246, 0.1687], ["O", "2i", 0.1488, 0.6153, 0.0504], ["O", "2i", 0.2181, 0.4979, 0.5682], ["O", "2i", 0.2824, 0.2858, 0.369], ["O", "2i", 0.294, 0.7203, 0.4762], ["O", "2i", 0.3728, 0.679, 0.2273], ["O", "2i", 0.4611, 0.3425, 0.068]], "relaxed_in": "r²SCAN+rVV10", "before_relaxation": {"source": "a measured one from the Crystallography Open Database", "space_group": "P-1", "cell": {"a": 5.135, "b": 7.835, "c": 15.616, "alpha": 86.22, "beta": 81.32, "gamma": 72.1}, "sites": [["C", "2i", 0.0249, 0.4097, 0.159], ["C", "2i", 0.0383, 0.9611, 0.2443], ["C", "2i", 0.0614, 0.851, 0.7701], ["C", "2i", 0.1228, 0.2025, 0.4315], ["C", "2i", 0.1264, 0.1154, 0.6961], ["C", "2i", 0.1449, 0.6582, 0.5391], ["C", "2i", 0.236, 0.4482, 0.0889], ["C", "2i", 0.3024, 0.8377, 0.2007], ["C", "2i", 0.3123, 0.7498, 0.7271], ["C", "2i", 0.3779, 0.0175, 0.653], ["C", "2i", 0.4694, 0.8989, 0.1249], ["C", "2i", 0.4703, 0.8329, 0.6691], ["H", "2i", 0.0211, 0.4696, 0.2118], ["H", "2i", 0.0639, 0.2382, 0.6848], ["H", "2i", 0.0869, 0.1029, 0.4068], ["H", "2i", 0.1576, 0.5481, 0.8588], ["H", "2i", 0.2214, 0.1572, 0.4806], ["H", "2i", 0.2707, 0.6235, 0.0164], ["H", "2i", 0.3527, 0.9537, 0.0818], ["H", "2i", 0.3746, 0.6265, 0.737], ["H", "2i", 0.3847, 0.2023, 0.8993], ["H", "2i", 0.44, 0.6384, 0.4643], ["H", "2i", 0.4527, 0.0155, 0.8564], ["H", "2i", 0.4834, 0.0734, 0.6142], ["O", "2i", 0.1036, 0.2225, 0.1728], ["O", "2i", 0.1504, 0.6082, 0.0543], ["O", "2i", 0.2075, 0.5041, 0.5695], ["O", "2i", 0.2855, 0.2793, 0.3687], ["O", "2i", 0.2994, 0.7194, 0.4805], ["O", "2i", 0.3789, 0.6833, 0.2265], ["O", "2i", 0.4614, 0.3407, 0.0684]]}}, "measured": ["Measured at 298 K: a = 5.135 Å, b = 7.835 Å, c = 15.616 Å, α = 86.22°, β = 81.32° and γ = 72.10° (Wang et al., Acta Crystallographica E, 2012; COD 2236881). The relaxed volume is 8.2% smaller. In the measured cell, the relaxed fractional coordinates put every atom but H within 0.11 Å of its measured place, and every H within 0.30 Å. A measured place of H is often rough, above all where it was found with X-rays, which hardly see H and put it too near the atom that it is bonded to."], "notes_on_the_results": {"notes": ["DFT reaches this structure both by itself and after a learned potential has taken the relaxation's first steps. No distortion of lower symmetry was looked for, except any that an order of spins or orbitals brings, so the crystal may be unstable against one.", "Its volume ends 8% smaller than in the measured structure from which it began. The calculation leaves out thermal and zero-point expansion.", "The strongest bonds, judged by their lengths, form separate C₁₂H₁₂O₇ groups, and the shortest contact between those is H–O at 1.56 Å. Between atoms other than H it is O–O at 2.57 Å.", "No moments survive from a start with parallel spins.", "The band gap is direct, at the zone-boundary point k = (0.5, 0.5, 0.5). Here k is in the reciprocal axes of the conventional cell."]}, "run_times": {"relaxation_and_ground_state": ["The learned potential PET-MAD, first guess at the structure, which DFT may not use (62 atoms): 64 s on 4 vCPUs (AMD EPYC).", "r²SCAN+rVV10 single point, 2 runs (62 atoms, 18 k-points, spin-polarised): 11 to 24 s each on 16 vCPUs.", "r²SCAN+rVV10 relaxation, 5 runs (62 atoms): from 6 s (16 k-points, 2 steps) to 40 s (18 k-points, 14 steps) on 16 vCPUs, summing to 1.9 min.", "r²SCAN+rVV10 single point with band energies, 2 runs (62 atoms, 24 k-points): 8 s (bands at 7 k-points) and 48 s (bands at 83 k-points) on 16 vCPUs.", "Together these used 59 vCPU-minutes."]}}